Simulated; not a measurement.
{"formula": "BaLa(BO3)2", "space_group": "R-3", "property": "magnetic ordering temperature, exchange couplings and magnons", "method": {"name": "r²SCAN linear response, with a classical Monte Carlo", "program": "The DFT code and UppASD 6.0.2"}, "notes": ["These values belong to the calculated collinear order, which may well not be the real one, and another order would have others.", "The spins are turned slightly, with all the electrons free to relax, and the energy is mapped on E = −Σ J e·e over pairs of unit vectors, so a positive J favours parallel spins.", "The Curie–Weiss temperature is much rougher than an ordering temperature, and can have the wrong sign where couplings compete.", "A coupling's neighbours are the number of such pairs that an atom of its first site has, on average.", "The remaining notes are on the crystal's structure and ground state.", "r²SCAN can give a metal moments that are too large, or that the real one lacks, and can choose the wrong order."], "caution": "Some of these results are doubtful; see the notes after them.", "structure": {"cell": {"a": 5.339, "c": 19.024}, "sites": [["Ba", "3a", 0, 0, 0], ["La", "3b", 0, 0, 0.5], ["B", "6c", 0, 0, 0.2446], ["O", "18f", 0.0327, 0.2712, 0.2449]], "relaxed_in": "r²SCAN", "starting_structure": "a calculated one from the Alexandria database"}, "values": {"curie_temperature_K": 48, "mean_field_temperature_K": 137, "curie_weiss_temperature_K": 137, "model_keeps_the_order": true, "magnon_bandwidth_meV": 625, "spin_wave_stiffness_meV_Å2": 441, "exchange_stiffness_pJ_per_m": 1.1, "mean_spins_with_what_they_induce_μB": {"O": 0.17}, "chief_couplings": [{"pair": "O–O", "distance_Å": 2.37, "neighbours": 2, "J_meV": 14.7}, {"pair": "O–O", "distance_Å": 3.31, "neighbours": 2, "J_meV": 0.16}, {"pair": "O–O", "distance_Å": 3.5, "neighbours": 1, "J_meV": 0.14}, {"pair": "O–O", "distance_Å": 3.54, "neighbours": 2, "J_meV": -0.02}, {"pair": "O–O", "distance_Å": 3.59, "neighbours": 1, "J_meV": 0.07}, {"pair": "O–O", "distance_Å": 3.71, "neighbours": 2, "J_meV": 0.09}, {"pair": "O–O", "distance_Å": 4.84, "neighbours": 1, "J_meV": 1.8}, {"pair": "O–O", "distance_Å": 5.44, "neighbours": 1, "J_meV": 1.0}, {"pair": "O–O", "distance_Å": 6.84, "neighbours": 2, "J_meV": 0.7}, {"pair": "O–O", "distance_Å": 6.84, "neighbours": 2, "J_meV": 0.0}]}, "ground_state": {"method": "r²SCAN", "program": "dft", "energy_above_hull_meV_per_atom": 126, "magnetic_order": "ferromagnetic", "kind_of_order_is_decided_in_this_method": false}, "notes_on_the_results": {"notes": ["No d or f shell in it has a moment of over 0.25 μB, so the model takes the atoms with the largest moments for its spins. Such moments needn't act as rigid spins, so its temperatures may be far off.", "An oxide or a halide without a gap is often a false metal, whose couplings can be far from the real crystal's.", "In this calculation it is a metal.", "All of one atom's couplings add up to: O +35.3 meV. The model fades them out between 12 and 24 Å, and each sum is of the faded ones, though the chief couplings are given whole.", "In the model this order is stable against every small turn, so no spiral, canting or other order lies lower.", "Moments this small change their size as they turn, which the model leaves out, so the temperatures may be wrong by a factor of two or more.", "The magnons are from linear spin-wave theory without anisotropy. Their stiffness is the geometric mean of three principal values that run from 260 to 570 meV Å². The higher magnons would be broadened by the electrons' spin flips. The model holds these small moments at a fixed size, so its magnons may be far off.", "The response is on a k-mesh of 675 points, with a smearing of 0.1 eV. The DFT code warned that this smearing is too wide for a gap on that mesh, so the couplings may be far from those at 0 K.", "A metal's distant couplings converge slowly. In our test on 142 metals of up to 16 atoms, by the force theorem, a k-mesh 1.5 times as fine, with the couplings faded out by 36 Å, changed the mean-field temperature by a median 1%. It changed those stiffnesses and magnon speeds that we would give as values by a median 3%, and one in ten by over 14%, and it reversed the order's stability against small turns in 9 of the metals.", "The remaining notes are on the crystal's structure and ground state.", "The magnetic order is undecided, since a rougher run with opposed spins, which are slight within the atomic spheres, ended near or below parallel spins and wasn't followed up.", "The crystal's carriers and moments are those of holes in its anions' p bands. A functional without exact exchange spreads such holes too far, and so can a hybrid on the same symmetric structure. A real crystal would probably trap them, on single anions or in bonds between two, and not be a magnetic metal."]}, "run_times": {"this_property": ["r²SCAN single point (10 atoms, 100 k-points, spin-polarised, light settings): 7 s on 4 vCPUs (AMD EPYC).", "r²SCAN single point with exchange couplings (10 atoms, 675 k-points, spin-polarised): 5.9 min on 8 vCPUs (Intel Xeon).", "UppASD, classical Heisenberg Monte Carlo temperature scan with the model's ground state and spin waves (6 spins and 6,702 couplings per cell, supercells of some thousands of spins): 4.7 min on 2 vCPUs (AMD EPYC).", "Together these used 57 vCPU-minutes."]}}